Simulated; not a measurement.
{"formula": "Rb2NbCl5F", "space_group": "I4mm", "property": "refractive index and optical absorption", "method": {"name": "r²SCAN+rVV10 by independent particles, moved to HSE06's gap, without excitons, local fields, phonons or spin–orbit coupling", "program": "dft", "known_error": "We have no test on magnets, and in our tests on 54 other crystals with direct gaps over 1.2 eV, it missed the refractive index measured below the gap by 3% on average."}, "notes": ["The onsets share the error of HSE06's gap. In our one test on a magnet of a 4d or 5d metal HSE06's gap was about 2 eV wider than the measured one, and in 44 magnetic insulators of 3d metals it missed by 0.7 eV on average.", "The remaining notes are on the crystal's structure and ground state.", "Without a U, the gap in r²SCAN+rVV10 of a compound with moments on an open d shell can be several times too narrow.", "r²SCAN+rVV10 can choose the wrong magnetic order, or give one to a crystal that really has none."], "caution": "Some of these results are doubtful; see the notes after them.", "structure": {"cell": {"a": 7.217, "c": 9.234}, "sites": [["Rb", "4b", 0, 0.5, 0], ["Nb", "2a", 0, 0, 0.2509], ["Cl", "2a", 0, 0, 0.9931], ["Cl", "8c", 0.2401, 0.2401, 0.2498], ["F", "2a", 0, 0, 0.4561]], "relaxed_in": "r²SCAN+rVV10", "starting_structure": "a calculated one from the Alexandria database"}, "values": {"refractive_index_at_long_wavelengths": 1.75, "electronic_permittivity": 3.07, "refractive_index_at_589_nm": 1.8, "refractive_index_at_589_nm_by_polarisation": {"across c": 1.8, "along c": 1.78}, "birefringence_at_long_wavelengths": 0.017, "birefringence_at_589_nm": 0.022, "abbe_number": null, "onset_of_direct_absorption_at_1_per_μm_eV": 3.11, "onset_above_band_gap_eV": 1.03, "onset_of_direct_absorption_at_10_per_μm_eV": 3.15, "direct_absorption_at_589_nm_per_μm": 0, "efficiency_of_an_ideal_solar_cell_0.5_μm_thick_by_direct_absorption_percent": 2.3}, "ground_state": {"method": "r²SCAN+rVV10", "program": "dft", "energy_above_hull_meV_per_atom": 7, "magnetic_order": "antiferromagnetic"}, "notes_on_the_results": {"notes": ["Every transition is moved up by 1.22 eV, which makes the least direct gap 2.08 eV, as in HSE06. That is also its band gap.", "The transition across r²SCAN+rVV10's least direct gap is forbidden or nearly so: its Kane energy 2|p|²/m is under 0.01 eV. No transition at that point up to 3.0 eV higher has a mean Kane energy of 1 eV.", "Direct absorption that is under 1 per μm, but can still matter in a thick piece, begins at the least direct gap of 2.08 eV.", "Some polarisation reaches 1 per μm at 2.27 eV, and each has done so by 3.11 eV. But they don't all reach it at once until 4.71 eV. By axis, it is first reached at 3.11 eV across c and 2.28 eV along c.", "Up to 9 eV, the mean ε₂, smoothed by 0.1 eV, has 5 peaks, of which the lowest in energy and the most prominent are 0.47 at 3.2 eV, 2.6 at 6.0 eV, 2.8 at 7.9 eV and 2.9 at 8.5 eV.", "The mean index rises by 0.0317 from 656 to 486 nm, for an Abbe number of 25.2, which doesn't count, since the crystal absorbs at or near those wavelengths.", "Sunlight (AM1.5G) offers 12.8 mA/cm² above the band gap of 2.08 eV, of which a film 500 nm thick on a mirror, with no reflection at its front, absorbs 1.5. With only the radiative loss of a perfect absorber with that gap, a film's efficiency would be 2.3%. That is as uncertain as the absorption near the edge.", "The shift exceeds the gap that it corrects, so the strength of the absorption near the edge is uncertain. Where that absorption is strong, the index is uncertain too, even at long wavelengths. In a magnet one shift for all transitions is crude, and those within an ion's own shell, which colour many such crystals, are missing.", "The order of its spins splits polarisations that the given structure makes alike, so the spread of the onsets is unsure, and the birefringence may owe something to that order."]}, "run_times": {"this_property": ["HSE06 single point with band energies (18 atoms, 16 k-points, bands at 3 k-points, spin-polarised): 33 s on 16 vCPUs (AMD EPYC).", "r²SCAN+rVV10 single point with independent-particle optics (18 atoms, 96 k-points, 24-point k-mesh for the optics, 170 bands, k·p interpolation between the k-points, spin-polarised): 35 s on 16 vCPUs (AMD EPYC).", "r²SCAN+rVV10 single point with independent-particle optics (18 atoms, 96 k-points, 1 k-point for the optics, 38 empty bands, spin-polarised): 33 s on 16 vCPUs (AMD EPYC).", "Together these used 27 vCPU-minutes."]}}